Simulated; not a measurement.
{"formula": "Cs2Ni3S4", "space_group": "P6_3/mmc", "property": "point defect", "of": {"defect": "F on S's site", "site": ["S", "4f", "1/3", "2/3", 0.6548]}, "method": {"name": "HSE06 supercell at one k-point, with the atoms held where r²SCAN+rVV10 left them after a search in PBEsol, and corrected for its size", "program": "VASP 6.6.1, with our DFT code for the band gap and the permittivities, our DFT code for the step to the valence-band top, our DFT code for the search for higher spins, and pydefect 0.10.1 for the correction", "known_error": "Twenty donors' levels were 0.13 eV from measured ones on average, but the eight deeper than 0.1 eV were 0.3 off and the worst 1.2. Any check of this hybrid's levels against measurement, here or in the notes, used r²SCAN's step from the supercell's highest filled level to the valence-band top. None was repeated with the hybrid's own step, which is used here. That step is calculated in our DFT code, and is taken to be the same in VASP."}, "notes": ["Only the nearest neighbours are listed, so longer bonds may be left out.", "The remaining notes are on the crystal's structure and ground state.", "The gap in r²SCAN+rVV10 is typically 20 to 30% too narrow, by our tests."], "caution": "Some of these results are doubtful; see the notes after them.", "structure": {"cell": {"a": 5.81, "c": 14.951}, "sites": [["Cs", "4f", "1/3", "2/3", 0.0877], ["Ni", "6h", 0.8337, 0.6674, 0.25], ["S", "4e", 0, 0, 0.1548], ["S", "4f", "1/3", "2/3", 0.6548]], "relaxed_in": "r²SCAN+rVV10", "starting_structure": "a calculated one from the Materials Project"}, "values": {"host_band_gap_eV": 2.38, "stable_charges": [1, 0], "transition_levels": [{"charges": "+1/0", "above_valence_band_eV": 0.65, "below_conduction_band_eV": 1.73}]}, "ground_state": {"method": "r²SCAN+rVV10", "program": "our DFT code", "energy_above_hull_meV_per_atom": 0, "magnetic_order": "none"}, "notes_on_the_results": {"notes": ["Charges from +1 to −1 were calculated, in a supercell of 54 atoms whose images lie 10.1 Å apart. There, at one mean-value k-point, away from Γ, VASP relaxed ten defect structures with PBEsol, and then, with r²SCAN+rVV10, the best at each charge that the defect held. A relaxation stops, often at its first step in the second functional, once it is predicted to gain under 4 meV more in the first or 8 meV in the second, and that gain is counted. One that runs out of steps may have up to 50 meV left. The size correction (after Kumagai and Oba) uses a static permittivity of 6.4 to 8.9 by axis. Of two sites it is on the one that is lowest at a charge of +1, by 0.02 eV in PBEsol. Its other charges were started only there, and on another site its levels may differ.", "VASP then ran HSE06 on three of the defect's structures and on the perfect cell, with the atoms held. Those are the states that were stable in r²SCAN or might become so, and the hybrid hasn't tested any other charge. The valence-band top is the perfect cell's highest level, moved by HSE06's own step from its k-point to the true top, and the gap of 2.4 eV is HSE06's by our DFT code. The step from the perfect cell's highest filled level to the valence-band top is 0.19 eV, by two HSE06 runs in our DFT code on r²SCAN+rVV10's structures: the perfect supercell at its one k-point, and the crystal's own cell on a k-mesh. Having only one k-point shifts that level, usually downwards through the exact exchange, and counting the step from it cancels that error.", "As the Fermi level rises through the gap, the defect's charge goes from +1 to 0. (+1/0) lies 0.65 eV above the valence-band top and 1.73 eV below the conduction-band bottom. No negative state was found to be stable in the gap (though the crossing (0/−1) lies only 0.21 eV inside the conduction band).", "Counting from the valence-band top, the study from r²SCAN+rVV10's energies, in the same gap, has (+1/0) at 0.82 eV; (0/−1) at 1.97 eV.", "At a charge of +1, it has 3 Ni at 2.12 to 2.15 Å, where S had 3 Ni at 2.20 Å. At a charge of 0, with one unpaired electron and 75% of the atoms' spin on one Ni, it has 3 Ni at 2.06 to 2.93 Å and 1 Cs at 2.95 Å, where S had 3 Ni at 2.20 Å, and lies 0.6 Å off the site.", "Where a closed shell's last filled and first empty orbitals lay close in energy and were at least partly localised, our DFT code relaxed it in r²SCAN+rVV10 both without spin and as a triplet. For the charge of +1, where they lay 0.27 eV apart, the triplet lies 0.14 eV higher than the closed shell. So the spin at +1 is unsure in r²SCAN+rVV10. Our DFT code then ran HSE06 on both spins, each held at its own structure in r²SCAN+rVV10. In HSE06 the triplet at +1 is 0.17 eV higher than the closed shell. No state with opposed spins and no net moment was sought.", "Another form of this crystal is 3 meV per atom lower, so this one may be unstable to a distortion that this supercell can't hold."]}, "run_times": {"this_property": ["Our DFT code, r²SCAN single point, 2 runs (18 atoms): 14 s (32 k-points) and 19 s (147 k-points) on 4 vCPUs (AMD EPYC).", "Our DFT code, r²SCAN single point with band energies, 3 runs (18 atoms, 32 k-points): from 10 s (bands at 33 k-points) to 11 s (bands at 42 k-points) on 16 vCPUs (AMD EPYC), summing to 31 s.", "Our DFT code, HSE06 single point with band energies (18 atoms, 50 k-points, bands at 3 k-points): 3.4 min on 16 vCPUs (AMD EPYC).", "Our DFT code, r²SCAN single point with band energies (18 atoms, 50 k-points, bands at 4 k-points): 12 s on 4 vCPUs (AMD EPYC).", "Our DFT code, r²SCAN DFPT Γ-point phonons, permittivity and Born charges with their ground state (18 atoms, 81 k-points, further k-points of its own for the field's response): 85 s on 16 vCPUs (AMD EPYC).", "pydefect, finite-size charge corrections, 13 runs: 2 to 3 s each on 4 vCPUs, summing to 31 s.", "Our DFT code, r²SCAN+rVV10 relaxation of a supercell's atoms, to compare its spins, 2 runs (54 atoms, 1 k-point): 2.0 min (3 steps) and 15 min (spin-polarised, 9 steps) on 4 vCPUs (Intel Xeon).", "Our DFT code, HSE06 single point of a supercell, to compare its spins, 2 runs (54 atoms, 1 k-point): 4.6 min and 18 min (spin-polarised) on 4 vCPUs (Intel Xeon).", "Our DFT code, HSE06 single point of the perfect supercell for the step to the valence-band top (54 atoms, 1 k-point): 33 s on 16 vCPUs (Intel Xeon).", "Our DFT code, HSE06 single point with band edges for the step to the valence-band top (18 atoms, 50 k-points): 20 s on 16 vCPUs (Intel Xeon).", "Its runs, timed or not, include those on the perfect crystal, and the semilocal search for the defect's structures."]}}